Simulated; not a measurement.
{"formula": "Ba2LaTaO6", "space_group": "P2_1/c", "property": "point defect", "of": {"defect": "Mg on La's site"}, "method": {"name": "HSE06 supercell at one k-point, with the atoms held where r²SCAN left them after a search in PBEsol, and corrected for its size", "program": "VASP 6.6.1, with our DFT code for the band gap and the permittivities, and pydefect 0.10.1 for the correction", "known_error": "Only two deep acceptors' levels were checked, which were 0.06 and 0.13 eV deeper than measured; it binds localised holes less deeply than our study in r²SCAN, by up to 2 eV in the widest gaps."}, "notes": ["Charges from +3 to −1 were calculated, in a supercell of 80 atoms whose images lie 12.2 Å apart. There, at one mean-value k-point, away from Γ, VASP relaxed 14 defect structures with PBEsol, and then, with r²SCAN, the best at each charge that the defect held. A relaxation stops, often at its first step in the second functional, once it is predicted to gain under 4 meV more in the first or 8 meV in the second, and that gain is counted. One that runs out of steps may have up to 50 meV left. The size correction (after Kumagai and Oba) uses a static permittivity of 31 to 47 by axis.", "This Mg has no valence electron left to give once the defect's charge is −1, so at +1 the further holes are on the host's atoms. Only the nearest neighbours are listed, so longer bonds may be left out.", "In such a compound of Ta, HSE06's gap may be too wide as well as too narrow, and the levels' depths err with it.", "The remaining notes are on the crystal's structure and ground state.", "In a wide-gap oxide of Ti, V, Nb, Ta, Mo or W, the gap in r²SCAN is typically 0 to 15% below the measured edge of absorption, by our tests."], "caution": "Some of these results are doubtful; see the notes after them.", "values": {"host_band_gap_eV": 5.09, "stable_charges": null, "transition_levels": [{"charges": "+2/+1", "above_valence_band_eV": null, "below_conduction_band_eV": null}, {"charges": "+1/-1", "above_valence_band_eV": null, "below_conduction_band_eV": null}]}, "structure": {"cell": {"a": 6.165, "b": 6.097, "c": 10.537, "beta": 125.15}, "sites": [["Ba", "4e", 0.2585, 0.0067, 0.752], ["La", "2a", 0, 0, 0], ["Ta", "2d", 0.5, 0, 0.5], ["O", "4e", 0.2029, 0.0045, 0.2737], ["O", "4e", 0.3053, 0.7222, 0.0387], ["O", "4e", 0.3227, 0.2395, 0.5391]], "relaxed_in": "r²SCAN", "starting_structure": "a calculated one from the Materials Project"}, "ground_state": {"method": "r²SCAN", "program": "our DFT code", "energy_above_hull_meV_per_atom": 0, "magnetic_order": "none"}, "notes_on_the_results": {"notes": ["VASP then ran HSE06 on four of the defect's structures and on the perfect cell, with the atoms held. Those are the states that were stable in r²SCAN or might become so, and the hybrid hasn't tested any other charge. The valence-band top is the perfect cell's highest level, moved by r²SCAN's step from its k-point to the true top, and the gap of 5.1 eV is HSE06's by our DFT code. These values leave out spin–orbit coupling, which narrows the ground state's gap by 0.02 eV.", "The study in r²SCAN has these doubts. The closed shell at a charge of +1 came out unstable beside a stable open one, from whose structure it wasn't started. So a lower form or spin of it may have been missed, and its energy and levels aren't settled. By this method a hole also traps itself in the perfect crystal, by 0.67 eV, so no more than the rest of its depth binds it to the defect. The hybrid ran only on its structures, so a level beside a charge of +1 isn't settled here either.", "As the Fermi level rises through the gap, the defect's charge seems to go from +2 to +1, then −1. (+2/+1) isn't settled, and came out 0.83 eV above the valence-band top and 4.27 eV below the conduction-band bottom. (+1/−1) isn't settled, and came out 0.85 eV above the valence-band top and 4.25 eV below the conduction-band bottom. It takes more than one electron at once (negative U), and there the charge 0 lies 0.13 eV higher.", "Counting from the valence-band top, the study from r²SCAN's energies, in the same gap, has (+2/0) at 0.71 eV; (0/−1) at 0.99 eV. That study's energy at a charge of 0 isn't plain r²SCAN's, whose self-interaction tends to spread a carrier. The trapped hole's energy is taken from its orbital, as calculated in the same structure without that carrier. Not all of that study's levels are settled.", "At a charge of −1, it has 6 O at 2.23 to 2.27 Å, where La had 6 O at 2.39 Å. At a charge of +1, it has 5 O at 2.02 to 2.30 Å, where La had 6 O at 2.39 Å (of which 1 O is now 2.88 Å away), and lies 0.3 Å off the site, and one O atom has moved 0.9 Å off its site, and two O have formed a bond of 1.53 Å. At a charge of +2, with one unpaired electron and 90% of the atoms' spin on two O, it has 5 O at 2.03 to 2.28 Å, where La had 6 O at 2.39 Å (of which 1 O is now 2.82 Å away), and lies 0.3 Å off the site, and one O atom has moved 0.8 Å off its site, and two O have formed a bond of 1.52 Å.", "At a charge of +1, HSE06 leaves a force of 0.8 eV/Å, net of any in the perfect cell, on an atom, so that state might gain up to some tenths of an eV by relaxing. With self-interaction taken out, the study in r²SCAN traps a hole 0.99 eV from the valence-band top, at a charge of 0. Methods can differ by half an eV or more on such a carrier, even on one structure."]}, "run_times": {"this_property": ["Our DFT code, r²SCAN single point (20 atoms, 36 k-points): 9 s on 4 vCPUs (AMD EPYC).", "Our DFT code, r²SCAN single point (20 atoms, 108 k-points): 12 s on 16 vCPUs (AMD EPYC).", "Our DFT code, HSE06 single point with band energies (20 atoms, 18 k-points, bands at 4 k-points): 1.7 min on 16 vCPUs (AMD EPYC).", "Our DFT code, r²SCAN single point with band energies (20 atoms, 75 k-points, bands at 4 k-points): 13 s on 4 vCPUs (AMD EPYC).", "Our DFT code, r²SCAN DFPT Γ-point phonons, permittivity and Born charges with their ground state (20 atoms, 36 k-points, further k-points of its own for the field's response): 80 s on 16 vCPUs (AMD EPYC).", "pydefect, finite-size charge corrections, 21 runs: 1 to 4 s each on 4 vCPUs, summing to 45 s.", "Its runs, timed or not, include those on the perfect crystal, and the semilocal search for the defect's structures."]}}